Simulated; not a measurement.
{"formula": "Ca2NiRhO6", "space_group": "C2/m", "property": "altermagnetism and spin splitting", "method": {"name": "r²SCAN+U (U = 2.4 eV on Ni)", "program": "dft", "known_error": "Its classing of a given order agreed with a second analysis for all 137 antiferromagnets in our tests, so it is as sure as the calculated order and structure."}, "notes": ["These values belong to the calculated collinear order, which may well not be the real one, and another order would have others.", "In the calculated order, spins are opposed in half of the Ni–Rh pairs at 3.81 Å and in half at 3.84 Å. The real crystal's pattern can be another.", "The remaining notes are on the crystal's structure and ground state.", "r²SCAN+U can choose the wrong magnetic order, or give one to a crystal that really has none."], "caution": "The crystal's structure or ground state is in some doubt; see the notes after the results.", "values": {"is_altermagnet": false, "largest_spin_moment_within_a_sphere_μB": 1.6}, "structure": {"cell": {"a": 9.334, "b": 5.391, "c": 5.475, "beta": 125.25}, "sites": [["Ca", "4i", 0.25, 0, 0.7354], ["Ni", "2a", 0, 0, 0], ["Rh", "2d", 0, 0.5, 0.5], ["O", "4i", 0.2575, 0, 0.1607], ["O", "8j", 0.0537, 0.2527, 0.3109]], "relaxed_in": "r²SCAN+U (U = 2.4 eV on Ni)", "starting_structure": "a calculated one from the Alexandria database"}, "ground_state": {"method": "r²SCAN+U", "program": "dft", "energy_above_hull_meV_per_atom": 47, "magnetic_order": "antiferromagnetic"}, "notes_on_the_results": {"notes": ["It isn't an altermagnet, since a translation takes one spin's atoms to the other's, which makes the two spins' bands the same at every k-point. None of the orders that were searched is one.", "The remaining notes are on the crystal's structure and ground state.", "Another structure of this formula, one from Alexandria in space group P2_1/c, lies 24 meV per atom below the crystal.", "In its magnetic order, a distortion shifts atoms by up to 0.03 Å, which is averaged out in the structure that is given.", "The crystal has moments on Rh, which has no U, and in our tests on such compounds the gap in r²SCAN+U was typically a third of HSE06's.", "The ground state leaves out spin–orbit coupling, which is strong on Rh, and can change or remove the moments, and with them the order and any gap."]}}